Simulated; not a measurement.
{"formula": "TiS3", "space_group": "P2_1/m", "property": "a first look at the phonon spectrum and its stability", "method": {"name": "harmonic phonons in a learned potential, starting from the crystal as relaxed in r²SCAN+rVV10", "program": "the learned potential PET-OMat", "settings": {"potential": "PET-OMat"}, "run_in": "PET-OMat", "by_quantity": ["standard entropy: PET-OMat, harmonic, on a structure that the potential relaxed and DFT didn't, at 298 K", "heat capacity: PET-OMat, harmonic, at constant volume, on a structure that the potential relaxed and DFT didn't, at 298 K", "highest phonon at Γ without LO–TO splitting: PET-OMat, harmonic, on a structure that the potential relaxed and DFT didn't"], "in_general": "The potential, and not DFT, relaxes the crystal. Force constants come from moving each atom in a supercell. A potential has no electric fields or spins, so the LO–TO splitting is missing. In PET-MAD, 14 of 217 non-magnetic crystals known at room temperature have imaginary modes, and nine in ten of the stable ones' entropies lie within 8% of measured ones (CRC Handbook; Robie and Hemingway, 1995). The potential gives the forces, and no DFT is run. Our own scripts relax the crystal, and find the force constants and frequencies at the calculated wavevectors. phonopy interpolates, and the scripts sum over its modes.", "caveats": ["The potential has no electric fields, so a polar insulator's LO–TO splitting is missing, and the top of its spectrum may be too low. PET-OMat learned no dispersion forces, so the low modes that move whole layers, chains or molecules are unsure."]}, "notes": ["Dispersion: every mode's frequency in cm⁻¹ along three lines from Γ, in the reciprocal axes of the conventional cell, up to the wave that doubles the primitive cell. A point with * is interpolated."], "caution": "Some of these results are doubtful; see the notes after them.", "values": {"has_no_imaginary_phonon_by_a_learned_potential": true, "lowest_optical_phonon_at_Γ_(negative_if_imaginary)_by_a_learned_potential_in_cm⁻¹": 76, "highest_phonon_at_Γ_without_the_LO_shift_by_a_learned_potential_in_cm⁻¹": 545, "lowest_phonon_among_the_waves_that_double_the_cell_(negative_if_imaginary)_by_a_learned_potential_in_cm⁻¹": 2, "most_imaginary_phonon_(negative_or_0_if_there_is_none)_by_a_learned_potential_in_cm⁻¹": 0, "top_of_the_phonon_spectrum_by_a_learned_potential_in_cm⁻¹": 550, "mean_phonon_frequency_by_a_learned_potential_in_cm⁻¹": 249, "ratio_of_the_lowest_phonon_gap's_upper_edge_to_its_lower_(1_if_there_is_no_gap)_by_a_learned_potential": 1.03, "zero-point_energy_by_a_learned_potential_in_meV_per_atom": 46.3, "vibrational_entropy_at_298_K_by_a_learned_potential_in_J/(K·mol_of_atoms)": 25.4, "harmonic_heat_capacity_at_298_K_by_a_learned_potential_in_J/(K·mol_of_atoms)": 21.8}, "structure": {"cell": {"a": 4.996, "b": 3.402, "c": 8.818, "beta": 97.44}, "sites": [["Ti", "2e", 0.2155, 0.25, 0.3476], ["S", "2e", 0.0293, 0.25, 0.822], ["S", "2e", 0.6227, 0.25, 0.8254], ["S", "2e", 0.7381, 0.25, 0.4498]], "relaxed_in": "r²SCAN+rVV10", "starting_structure": "a measured one from the Crystallography Open Database"}, "notes_on_the_results": {"notes": ["Harmonic phonons in the learned potential PET-OMat, which learned PBE, from moving each atom in a supercell at least 16 Å across. The potential itself relaxed the crystal, to 21.60 Å³ per atom (16% more than in r²SCAN+rVV10, with c 15% longer), and every value here is for that structure, which DFT didn't relax. The potential has no electric fields, so a polar insulator's LO–TO splitting is missing, and the top of its spectrum may be too low. PET-OMat learned no dispersion forces, so the low modes that move whole layers, chains or molecules are unsure.", "Structure as PET-OMat, and not DFT, relaxed it: {\"group\": \"P2_1/m\", \"cell\": {\"a\": 5.018, \"b\": 3.406, \"c\": 10.165, \"beta\": 96.03}, \"sites\": [[\"Ti\", \"2e\", 0.2214, 0.25, 0.3662], [\"S\", \"2e\", 0.0137, 0.25, 0.7825], [\"S\", \"2e\", 0.6061, 0.25, 0.7822], [\"S\", \"2e\", 0.7408, 0.25, 0.4572]]} Neighbours: Ti has 8 S (2 at 2.47, 4 at 2.49 and 2 at 2.67 Å). S1 has 1 S at 2.05 Å and 2 Ti at 2.49 Å. S2 has 1 S at 2.05 Å and 2 Ti at 2.49 Å. S3 has 4 Ti (2 at 2.47 and 2 at 2.67 Å). The shortest Ti–Ti distance is 3.41 Å.", "Stability: no mode is imaginary at the wavevectors that were calculated, and the interpolation finds none between them, though it can miss a weak instability to a uniform strain. But the mode of 2 cm⁻¹ at q = (0, 0, 1/2) is within the calculation's noise of zero, and so might be imaginary. Here q is in the reciprocal axes of the conventional cell.", "At Γ the optical modes are at 76, 86, 106, 110, 114, 127, 184, 210, 212, 212, 269, 280, 283, 288, 296, 312, 331, 352, 390, 543 and 545 cm⁻¹. The whole spectrum's top is 550 cm⁻¹.", "On the zone's boundary, where a wave doubles the cell, the lowest mode at each point is 2 cm⁻¹ at q = (0, 0, 1/2), 75 cm⁻¹ at q = (0, 1/2, 1/2), 76 cm⁻¹ at q = (0, 1/2, 0), 78 cm⁻¹ at q = (1/2, 0, 1/2), 78 cm⁻¹ at q = (1/2, 0, 0), 129 cm⁻¹ at q = (1/2, 1/2, 0) and 132 cm⁻¹ at q = (1/2, 1/2, 1/2). The softest has 67% of its kinetic energy on S and 33% on Ti, and moves the atoms mostly along a.", "Branches, with each element's share of their kinetic energy: 20 from 0 to 336 cm⁻¹ (75% S, 25% Ti); 2 from 345 to 391 cm⁻¹ (52% Ti, 48% S); 2 from 534 to 550 cm⁻¹ (98% S). The widest gap between them spans 143 cm⁻¹. The lowest gap runs from 336 to 345 cm⁻¹, and the frequency of its upper edge is 1.03 times that of its lower edge.", "The mean frequency is 249 cm⁻¹. By element it is 249 for Ti and 249 for S. At 298 K the root-mean-square displacement along one axis, averaged over all directions, is 0.090 Å for Ti and 0.106 Å for S. No displacement here counts as a value, and each may be far off, since they rest on a mode that is too near zero beside the calculation's noise.", "The zero-point energy is 46.3 meV per atom, and the vibrational free energy, with it, is 10 meV per atom at 298 K, −98 at 600 K and −298 at 1000 K. At 298 K the entropy is 25.4 and the heat capacity at constant volume 21.8 J/(K·mol of atoms), which is 87% of 3R. These leave out anharmonicity, thermal expansion and any part of the electrons or spins.", "Along (ζ, 0, 0), ζ = 0: 0 (×3), 76, 86, 106, 110, 114, 127, 184, 210, 212 (×2), 269, 280, 282, 288, 296, 312, 331, 352, 390, 543, 545; ζ = 1/8*: 16, 25, 41, 88, 94, 101, 116, 118, 129, 182, 210, 211, 215, 269, 276, 281, 292, 296, 313, 333, 354, 388, 544, 546; ζ = 1/4*: 41, 47, 78, 97, 109, 114, 123, 127, 132, 179, 210, 210, 220, 263, 269, 280, 294, 298, 318, 335, 359, 383, 547, 548; ζ = 3/8*: 65, 68, 90, 99, 121, 131, 133, 134, 137, 181, 211, 211, 226, 248, 270, 276, 293, 300, 324, 334, 364, 376, 549, 550; ζ = 1/2: 78, 80, 88, 94, 130, 132, 134, 137, 145, 183, 212, 212, 235, 235, 272, 272, 293, 302, 329, 331, 370, 370, 550 (×2).", "Along (0, ζ, 0), ζ = 0: as above; ζ = 1/8*: 32, 43, 76, 83, 86, 103, 132, 138, 153, 180, 220, 225, 228, 274, 280, 289, 294, 307, 318, 326, 346, 380, 541, 543; ζ = 1/4: 65, 80, 81, 95, 115, 142, 167, 172, 179, 206, 233, 247, 248, 270, 278, 292, 299, 311, 312, 315, 361, 363, 538, 538; ζ = 3/8*: 71, 79, 124, 130, 143, 147, 189, 200, 207, 219, 240, 253, 259, 267, 282, 291, 295, 300, 306, 310, 354, 365, 534, 536; ζ = 1/2: 76 (×2), 146 (×2), 160 (×2), 194 (×2), 210 (×2), 250 (×2), 269 (×2), 285 (×2), 297 (×2), 307 (×2), 357 (×2), 534 (×2).", "Along (0, 0, ζ), ζ = 0: as above; ζ = 1/8*: 1, 6, 14, 73, 90, 106, 110, 114, 127, 180, 210, 212, 214, 269, 280, 282, 289, 297, 312, 332, 352, 390, 543, 545; ζ = 1/4*: 2, 11, 27, 68, 99, 105, 111, 113, 127, 169, 210, 212, 216, 269, 280, 282, 291, 298, 311, 332, 351, 391, 543, 545; ζ = 3/8*: 2, 14, 36, 64, 105, 110, 111, 113, 126, 157, 210, 213, 217, 269, 280, 282, 292, 300, 310, 332, 350, 391, 543, 545; ζ = 1/2: 2, 15, 40, 62, 105, 111, 112, 118, 123, 151, 210, 213, 218, 269, 281, 282, 293, 302, 309, 333, 350, 391, 543, 545."]}, "run_times": {"this_calculation": ["The learned potential PET-OMat, relaxation, and finite-displacement phonons in a supercell (256 atoms, 48 displacements): 43 s on 4 vCPUs (AMD EPYC).", "phonopy, phonon spectrum and thermal properties from given force constants (8 atoms): 2 s on 4 vCPUs (Intel Xeon).", "phonopy, phonon dispersion from given force constants (8 atoms): 2 s on 4 vCPUs (Intel Xeon).", "Together these used 3.1 vCPU-minutes."]}}